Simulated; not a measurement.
{"formula": "TaPd3Au", "space_group": "C2/m", "property": "relaxed structure and formation energy", "method": {"name": "r²SCAN", "program": "our DFT code", "known_error": "On alloys and other crystals with few anions or none in our tests, it missed measured formation enthalpies by 0.05 eV per atom and volumes by 1.5% on average. Its competing phases and elements may have used any of our builds. Put on one zero, their energies agreed within 0.13 meV per atom in nine of ten, but about one magnetic run in fifty ended in another state."}, "notes": ["A learned potential took the relaxation's first steps, and DFT finished it. No distortion of lower symmetry was looked for, except any that an order of spins or orbitals brings, so the crystal may be unstable against one.", "The values with spin–orbit coupling rest on a further run, with no atom moved. All the others leave it out. In our tests on six compounds, our DFT code and VASP differed by 0.01 eV per atom on average in the coupling's effect on the formation energy.", "The hull is built from a list of measured and predicted phases of these elements, in the same method. Most of those were relaxed by a learned potential and then loosely by DFT, which in a few left the potential's cell as it was.", "In our tests the cohesive energies of 22 transition metals missed by 0.4 eV per atom on average, and a compound carries its elements' errors in proportion.", "The states at the Fermi level are averaged over about 0.1 eV.", "A label such as Pd1 counts that element's sites, in the structure's order.", "The formation energy is relative to bcc Ta, fcc Pd (ferromagnetic in r²SCAN, unlike the real metal; the moments lower that metal by about 10 meV per Pd atom) and fcc Au.", "Our list of phases has no other structure of this formula, so none was compared."], "values": {"formation_energy_eV_per_atom": -0.313, "energy_above_hull_meV_per_atom": 80, "cohesive_energy_eV_per_atom": 5.05, "band_gap_eV": 0.0, "states_at_fermi_level_per_eV_per_atom": 0.4, "unenhanced_sommerfeld_coefficient_mJ_per_K2_per_mol_of_atoms": 0.95, "density_g_per_cm3": 14.45, "volume_Å3_per_atom": 16.02, "magnetic_order": "none", "formation_energy_with_spin_orbit_eV_per_atom": -0.323, "band_gap_with_spin_orbit_eV": 0.0, "states_at_fermi_level_with_spin_orbit_per_eV_per_atom": 0.38, "dimensions_of_bonding": 3, "is_polar": false, "nearest_neighbours_Å": {"Ta–Pd": 2.67, "Pd–Au": 2.73}, "neighbours": {"Ta": "9 Pd at 2.67 to 2.79 Å and 3 Au (2 at 2.89 and 1 at 2.92 Å) [anticuboctahedron]", "Pd1": "2 Ta at 2.67 and 2.72 Å, 6 Pd at 2.71 to 2.82 Å and 2 Au at 2.73 Å", "Pd2": "4 Ta (1 at 2.72, 2 at 2.78 and 1 at 2.79 Å), 5 Pd at 2.74 to 2.86 Å and 3 Au (1 at 2.77 and 2 at 2.84 Å) [anticuboctahedron]", "Pd3": "3 Au (1 at 2.73, 1 at 2.78 and 1 at 2.97 Å), 5 Pd (1 at 2.74, 2 at 2.76 and 2 at 2.86 Å) and 3 Ta (1 at 2.74 and 2 at 2.77 Å)", "Au": "8 Pd at 2.73 to 2.97 Å and 3 Ta (2 at 2.89 and 1 at 2.92 Å)"}, "shortest_distances_of_other_pairs_Å": {"Ta–Ta": 3.82, "Au–Au": 3.86}, "lowest_mixture_of_other_formulas": [{"formula": "TaPd3", "space_group": "I4/mmm", "share_of_atoms": 0.4, "formation_energy_eV_per_atom": -0.481, "structure_is_from": "the Materials Project"}, {"formula": "TaPd2Au2", "space_group": "C2/m", "share_of_atoms": 0.333, "formation_energy_eV_per_atom": -0.331, "structure_is_from": "Alexandria"}, {"formula": "TaPd5Au2", "space_group": "I4/mmm", "share_of_atoms": 0.267, "formation_energy_eV_per_atom": -0.337, "structure_is_from": "Alexandria"}], "energy_above_that_mixture_meV_per_atom": 80}, "structure": {"cell": {"a": 13.611, "b": 4.628, "c": 5.506, "beta": 112.5}, "sites": [["Ta", "4i", 0.1852, 0, 0.1723], ["Pd", "4i", 0.0013, 0, 0.7547], ["Pd", "4i", 0.1928, 0, 0.6867], ["Pd", "4i", 0.3784, 0, 0.124], ["Au", "4i", 0.3861, 0, 0.6269]], "relaxed_in": "r²SCAN", "before_relaxation": {"source": "a calculated one from the Alexandria database", "space_group": "C2/m", "cell": {"a": 13.738, "b": 4.664, "c": 5.558, "beta": 112.32}, "sites": [["Ta", "4i", 0.1849, 0, 0.1722], ["Pd", "4i", 0.0015, 0, 0.755], ["Pd", "4i", 0.1931, 0, 0.6865], ["Pd", "4i", 0.3781, 0, 0.1225], ["Au", "4i", 0.3864, 0, 0.626]]}}, "notes_on_the_results": {"notes": ["No lower state came from starting with parallel or opposed spins."]}, "run_times": {"relaxation_and_ground_state": ["The learned potential PET-MAD, first guess at the structure, which DFT may not use (10 atoms): 18 s on 4 vCPUs (AMD EPYC).", "Our DFT code, r²SCAN single point, 4 runs (10 atoms): from 7 s (200 k-points, light settings) to 23 s (60 k-points, spin-polarised) on 4 vCPUs, summing to 73 s.", "Our DFT code, r²SCAN single point, 9 runs: from 4 s (10 atoms, 200 k-points, spin-polarised, light settings) to 46 s (20 atoms, 128 k-points, spin-polarised, light settings) on 16 vCPUs, summing to 2.4 min.", "Our DFT code, r²SCAN relaxation, 2 runs (10 atoms): 7 s (243 k-points, 5 steps) and 27 s (576 k-points, 4 steps) on 16 vCPUs.", "Our DFT code, r²SCAN single point with band energies (10 atoms, 315 k-points, bands at 372 k-points): 9 s on 16 vCPUs (AMD EPYC).", "Our DFT code, r²SCAN single point with density of states (10 atoms, 128 k-points, 1,024-point k-mesh for the density of states): 8 s on 16 vCPUs (AMD EPYC).", "Our DFT code, r²SCAN+SOC single point with density of states (10 atoms, 128 k-points, 1,024-point k-mesh for the density of states): 24 s on 16 vCPUs (AMD EPYC).", "Together these used 65 vCPU-minutes."]}}